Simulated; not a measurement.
{"formula": "TlHgAlF6", "space_group": "Imma", "property": "Bader charges", "method": {"name": "r²SCAN, with Bader's analysis of the density", "program": "our DFT code", "known_error": "In our tests on over 100 crystals, our DFT code's and VASP's mean charges of an element differed by 0.01 e in the median, and by about 0.3 e at most, in perchlorates, where our DFT code's match a calculation with all the electrons."}, "notes": ["Sites are numbered by element in the order of the structure's list, and are given only where an element's atoms differ by 0.05 e or more.", "A Bader charge is not an oxidation state: in a salt it's usually smaller, and in an alloy it also counts how the atoms share the space.", "Our own script averages the atoms' charges, and gives any maximum of the density on a bond between two like atoms of a non-metal or metalloid to those atoms.", "The values leave out spin–orbit coupling.", "The remaining notes are on the crystal's structure and ground state.", "Without spin–orbit coupling, the gap in r²SCAN of a halide of Tl or Pb is typically about 10% too narrow."], "values": {"mean_charges_e": {"Tl": 0.93, "Hg": 1.36, "Al": 2.64, "F": -0.82}, "charges_of_unlike_sites_e": {"F1": -0.89, "F2": -0.68, "F3": -0.84}, "mean_basin_volumes_Å3": {"Tl": 30.1, "Hg": 17.7, "Al": 3.0, "F": 13.9}}, "structure": {"cell": {"a": 7.166, "b": 7.511, "c": 9.994}, "sites": [["Tl", "4e", 0, 0.25, 0.5924], ["Hg", "4a", 0, 0, 0], ["Al", "4c", 0.25, 0.25, 0.25], ["F", "4e", 0, 0.25, 0.2149], ["F", "4e", 0, 0.25, 0.8866], ["F", "16j", 0.2225, 0.0818, 0.376]], "relaxed_in": "r²SCAN", "starting_structure": "a calculated one from the Alexandria database"}, "ground_state": {"method": "r²SCAN", "program": "our DFT code", "energy_above_hull_meV_per_atom": 4, "magnetic_order": "none"}, "run_times": {"this_property": ["Our DFT code, r²SCAN single point with Bader charges (18 atoms, 144 k-points): 35 s on 4 vCPUs (Intel Xeon)."]}}